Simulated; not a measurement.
{"formula": "PtAs2", "space_group": "Pa-3", "property": "elastic stiffness", "method": {"name": "r²SCAN, from the stresses under strains of about 1% with the atoms relaxed, at 0 K", "program": "dft", "known_error": "In our tests of r²SCAN on semiconductors and insulators without moments, the bulk modulus was typically 6% from the measured one (167 crystals), and the shear modulus 4%, mostly too high (57)."}, "notes": ["The constants are the independent ones, in Voigt's notation.", "The first three moduli are a polycrystal's, as Hill's means of Reuss's and Voigt's bounds, and they give the sound speeds and the Debye temperature. The hydrostatic bulk modulus is a single crystal's, in the limit of zero pressure. The minimum conductivity is Cahill's estimate of what vibrations alone would carry in the same solid fully disordered, at high temperature, and isn't the crystal's.", "An elastically stable crystal can still have unstable vibrations.", "The values leave out spin–orbit coupling."], "caution": "The crystal's structure or ground state is in some doubt; see the notes after the results.", "structure": {"cell": {"a": 6.009}, "sites": [["Pt", "4a", 0, 0, 0], ["As", "8c", 0.384, 0.384, 0.384]], "relaxed_in": "r²SCAN", "starting_structure": "a measured one from the Crystallography Open Database"}, "values": {"bulk_modulus_GPa": 153, "shear_modulus_GPa": 99.3, "young_modulus_GPa": 245, "poisson_ratio": 0.23, "elastically_stable": true, "elastic_constants_GPa": {"C11": 332, "C12": 62.8, "C44": 80.8}, "density_g_per_cm3": 10.6, "hydrostatic_bulk_modulus_GPa": 153, "bulk_modulus_bounds_GPa": [153, 153], "shear_modulus_bounds_GPa": [96.2, 102], "universal_anisotropy_index": 0.32, "bulk_over_shear_modulus": 1.54, "young_moduli_along_x_y_z_GPa": [312, 312, 312], "linear_compressibilities_along_x_y_z_per_TPa": [2.18, 2.18, 2.18], "longitudinal_sound_speed_km_per_s": 5.2, "transverse_sound_speed_km_per_s": 3.07, "mean_sound_speed_km_per_s": 3.4, "debye_temperature_K": 385, "minimum_lattice_thermal_conductivity_W_per_m_K": 0.91}, "measured": ["The measured bulk modulus is 224 GPa, by x-ray diffraction under pressure, on a powder (Wang et al., arXiv:2406.17050, 2024).", "The measured hardness is 10.8 GPa, a mean Vickers hardness, under 0.98 N, by microindentation, on grains of the natural mineral (Young, thesis, 1961).", "A bulk modulus that is fitted to volumes under pressure depends on how fast the fit lets it rise with pressure, and can be off by several per cent. At room temperature it also tends to lie below its value at 0 K.", "A hardness depends on the load, and on the sample's defects and grain size.", "Measured: Debye temperature 325 K (approximate).", "Measured: bulk modulus 224 GPa (cubic pyrite, powder, synchrotron X-ray diffraction in diamond anvil cell).", "Measured: density 10.6 g/cm³ (sperrylite).", "Measured: density 10.8 g/cm³.", "Measured: density 10.58 g/cm³ (sperrylite, natural crystal)."], "ground_state": {"method": "r²SCAN", "program": "dft", "energy_above_hull_meV_per_atom": 0, "magnetic_order": "none"}, "notes_on_the_results": {"notes": ["The remaining notes are on the crystal's structure and ground state.", "In r²SCAN, a gap as narrow as this crystal's is often half the real one, or less."]}, "run_times": {"this_property": ["r²SCAN relaxation in a fixed cell for the elastic constants, 2 runs (12 atoms, 10×10×10 k-mesh, 4 steps): 1.8 to 1.9 min each on 16 vCPUs (AMD EPYC)."]}}